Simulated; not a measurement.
{"formula": "MnNiZn2", "space_group": "Fm-3m", "property": "Bader charges", "method": {"name": "r²SCAN, with Bader's analysis of the density", "program": "our DFT code", "known_error": "In our tests on over 100 crystals, our DFT code's and VASP's mean charges of an element differed by 0.01 e in the median, and by about 0.3 e at most, in perchlorates, where our DFT code's match a calculation with all the electrons."}, "notes": ["A Bader charge is not an oxidation state: in a salt it's usually smaller, and in an alloy it also counts how the atoms share the space.", "Our own script averages the atoms' charges, and gives any maximum of the density on a bond between two like atoms of a non-metal or metalloid to those atoms.", "Electrons between the atoms, as in an electride, count as an atom's unless the density has a maximum there.", "The remaining notes are on the crystal's structure and ground state.", "r²SCAN can give a metal moments that are too large, or that the real one lacks, and can choose the wrong order."], "structure": {"cell": {"a": 5.876}, "sites": [["Mn", "4a", 0, 0, 0], ["Ni", "4b", 0.5, 0.5, 0.5], ["Zn", "8c", 0.25, 0.25, 0.25]], "relaxed_in": "r²SCAN", "starting_structure": "a calculated one from the Open Quantum Materials Database"}, "values": {"mean_charges_e": {"Mn": 0.53, "Ni": -0.41, "Zn": -0.06}, "mean_basin_volumes_Å3": {"Mn": 11.8, "Ni": 13.4, "Zn": 12.8}}, "ground_state": {"method": "r²SCAN", "program": "our DFT code", "energy_above_hull_meV_per_atom": 24, "magnetic_order": "ferromagnetic"}, "run_times": {"this_property": ["Our DFT code, r²SCAN single point with Bader charges (4 atoms, 16×16×16 k-mesh, spin-polarised): 27 s on 4 vCPUs (Intel Xeon)."]}}